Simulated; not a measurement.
{"formula": "Cs2Ce2S5", "space_group": "Cmce", "property": "band gap", "method": {"name": "HSE06, without phonons or spin–orbit coupling, but for the values that name the coupling", "program": "dft", "known_error": "In our three tests on gaps that end in an empty f level, HSE06 without spin–orbit coupling lay 0 to 1.1 eV above the measured optical gap."}, "notes": ["The change that spin–orbit coupling makes to the gap is from HSE06 made self-consistent with it.", "Coordinates of k are in the reciprocal axes of the conventional cell.", "The remaining notes are on the crystal's structure and ground state.", "r²SCAN leaves the 4f electron of trivalent Ce at the Fermi level, which can make an insulator a metal. A partly filled 4f shell has several states in r²SCAN, and a calculation can end in one that is up to 0.1 eV per atom above the lowest."], "caution": "The crystal's structure or ground state is in some doubt; see the notes after the results.", "structure": {"cell": {"a": 16.695, "b": 7.744, "c": 7.751}, "sites": [["Cs", "8d", 0.2087, 0, 0], ["Ce", "8f", 0, 0.1659, 0.3341], ["S", "4a", 0, 0, 0], ["S", "16g", 0.1028, 0.1436, 0.6435]], "relaxed_in": "r²SCAN+rVV10", "starting_structure": "a calculated one from the Alexandria database"}, "values": {"band_gap_eV": 1.46, "gap_type": "direct", "valence_top_at": "Γ", "conduction_bottom_at": "Γ", "least_direct_gap_eV": 1.46, "band_gap_with_spin_orbit_eV": 1.29, "least_direct_gap_with_spin_orbit_eV": 1.29}, "ground_state": {"method": "r²SCAN+rVV10", "program": "dft", "energy_above_hull_meV_per_atom": 24, "band_gap_eV": 0.71, "magnetic_order": "none"}, "notes_on_the_results": {"notes": ["The conduction bands are as low at the zone-boundary point k = (1, 0, 0), to within 0.01 eV.", "The remaining notes are on the crystal's structure and ground state.", "Its Ce comes out tetravalent, with no moment, which is doubtful in a compound without N, O, F or Cl: in our tests Ce was trivalent in all 30 such compounds that had a gap and a measured structure, though most of their formulas ask for that. So the real crystal, if it exists, may have moments on Ce, and then a narrower gap or none, whatever the method's usual error."]}, "run_times": {"this_property": ["HSE06 single point with band energies (18 atoms, 36 k-points, bands at 3 k-points): 87 s on 32 vCPUs (AMD EPYC).", "HSE06 single point with band energies (18 atoms, 15 k-points, bands at 5 k-points): 2.8 min on 16 vCPUs (AMD EPYC).", "r²SCAN+SOC single point with band energies (18 atoms, 36 k-points, with a search for the band edges over many further k-points): 41 s on 16 vCPUs (Intel Xeon).", "HSE06+SOC single point with band energies (18 atoms, 15 k-points, bands at 1 k-point): 4.9 min on 32 vCPUs (AMD EPYC).", "r²SCAN single point, 2 runs (18 atoms): 7 s (3×3×3 k-mesh) and 15 s (90 k-points) on 4 vCPUs (AMD EPYC).", "r²SCAN single point with band energies (18 atoms, 48 k-points, bands at 77 k-points): 37 s on 16 vCPUs (Intel Xeon).", "r²SCAN single point with band energies (18 atoms, 48 k-points, bands at 8 k-points): 13 s on 4 vCPUs (AMD EPYC).", "Together these used 4.5 vCPU-hours."]}}